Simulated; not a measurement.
{"formula": "ScFeCo2C", "space_group": "P4/mmm", "property": "orbital make-up of the electronic states", "method": {"name": "r²SCAN, with Löwdin's projections of the states", "program": "our DFT code", "known_error": "In our tests on 61 crystals, our DFT code and VASP agreed within 0.05 eV on a centre and 1 point on a share nine times in ten, but another choice of orbitals often changes a share by 10 to 60% of itself, and typically moves a centre by 0.1 eV, or by 0.3 for an early metal's d and 0.7 for a metal's p."}, "notes": ["Our DFT code projects the states on free atoms' orbitals, made orthogonal by Löwdin's method, and our own script averages over energy, so counts and shares are approximate.", "A shell's centre is the mean energy of the middle 80% of its filled states, over all its element's atoms, and its marks are the means around their 10% and 90% points. Its count includes its share of the bonds, so a formally empty shell has one too.", "Energies are from the Fermi level, and states are counted down to −12 eV, or −17 for Sc 3d and C 2p. A shell may have gaps between its marks, so its centre is a mean and needn't be a level. Weight in a distant band can pull a mark far out, and the centre too.", "Densities of states are of both spins, and are converged to about 5%, except beside narrow peaks and in dips. Those at the Fermi level are averaged over about 0.1 eV, so beside a steep edge they take in its tail.", "The rest of the states lies in shells that aren't named, such as most elements' outer s, or in no orbital, as between the atoms. Most metals' empty p shells aren't projected on, so their neighbours' counts and shares take in part of that weight.", "The d shell of Sc is wide enough to take in part of the neighbours' states, so its weight in the filled states and at the Fermi level can be too high.", "The remaining notes are on the crystal's structure and ground state.", "r²SCAN puts the magnetic metals Cr, Fe and Co too low in energy beside many of their compounds, so one that has been made can seem unstable, most of all where that element is among its competing phases.", "r²SCAN can give a metal moments that are too large, or that the real one lacks, and can choose the wrong order."], "caution": "The crystal's structure or ground state is in some doubt; see the notes after the results.", "values": {"filled_shells": {"Sc 3d": {"electrons_per_atom": 1.9, "centre_eV": -2.25, "lower_mark_eV": -4.9, "upper_mark_eV": -0.7}, "Fe 3d": {"electrons_per_atom": 6.8, "centre_eV": -2.14, "lower_mark_eV": -4.6, "upper_mark_eV": -0.5}, "Co 3d": {"electrons_per_atom": 7.8, "centre_eV": -2.08, "lower_mark_eV": -4.3, "upper_mark_eV": -0.6}, "C 2p": {"electrons_per_atom": 3.6, "centre_eV": -5.4, "lower_mark_eV": -6.9, "upper_mark_eV": -2.4}}, "states_at_the_fermi_level_per_eV_per_atom": 0.37, "mean_states_per_eV_per_atom_in_ranges_from_the_fermi_level": {"−1.5 to 0 eV": 1.13, "−0.3 to 0 eV": 0.52, "0 to 0.3 eV": 0.35, "0 to 1.5 eV": 0.48}, "shares_at_the_fermi_level_percent": {"Co 3d": 54, "Fe 3d": 25, "C 2p": 10, "Sc 3d": 3, "the rest": 9}, "states_at_the_fermi_level_per_eV_per_atom_of_its_element": {"Sc 3d": 0.057, "Fe 3d": 0.46, "Co 3d": 0.5, "C 2p": 0.19}}, "structure": {"cell": {"a": 3.835, "c": 3.831}, "sites": [["Sc", "1a", 0, 0, 0], ["Fe", "1c", 0.5, 0.5, 0], ["Co", "2e", 0, 0.5, 0.5], ["C", "1d", 0.5, 0.5, 0.5]], "relaxed_in": "r²SCAN", "starting_structure": "a calculated one from the Alexandria database"}, "ground_state": {"method": "r²SCAN", "program": "our DFT code", "energy_above_hull_meV_per_atom": 224, "magnetic_order": "antiferromagnetic"}, "notes_on_the_results": {"notes": ["Within 1.5 eV of the Fermi level the density of states, per eV and atom and averaged over about 0.1 eV, is highest (1.68) at −0.95 eV. Within 1.5 eV of the Fermi level it is lowest (0.12) at +1.00 eV.", "The remaining notes are on the crystal's structure and ground state.", "In its magnetic order, a distortion shifts atoms by up to 0.03 Å, which is averaged out in the structure that is given."]}, "run_times": {"this_property": ["Our DFT code, r²SCAN single point with density of states (10 atoms, 405 k-points, 2,601-point k-mesh for the density of states, spin-polarised): 36 s on 16 vCPUs (AMD EPYC)."]}}